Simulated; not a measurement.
{"formula": "Ba2CuGe2O7", "space_group": "P-42_1m", "property": "shifts of the vibrations at Γ with pressure", "method": {"name": "harmonic modes at Γ, from force constants by displacements in r²SCAN, in cells with 2% less and more volume, with the shape and atoms relaxed, in the same magnetic order", "program": "The DFT code, with our own scripts for the modes and their slopes", "known_error": "We haven't tested a magnet's slopes against measurement, but in 14 insulators without moments, half of 62 measured slopes, all under 10 cm⁻¹ per GPa, were met within 0.4."}, "notes": ["A Grüneisen parameter is −d ln ν/d ln V, and a slope is that times the frequency over the bulk modulus, both at zero pressure and 0 K.", "In our tests, two codes' Grüneisen parameters differed by up to 0.15 for lines above 170 cm⁻¹, and mostly by up to 0.4 for those from 90 to 150, and none under 90 was compared. For a line near 90 cm⁻¹ that pressure softens fast, they were −5.9 and −4.4.", "Polar modes are taken at their transverse frequencies.", "The remaining notes are on the crystal's structure and ground state.", "r²SCAN can choose the wrong magnetic order, or give one to a crystal that really has none."], "caution": "The crystal's structure or ground state is in some doubt; see the notes after the results.", "values": {"highest_mode_slope_cm-1_per_GPa": 8.6, "highest_mode_gruneisen_parameter": 0.85, "least_gruneisen_parameter_of_modes_from_50_cm-1": -1.1, "modes": [{"frequency_cm-1": 51, "symmetry": "B1", "allowed_in": "Raman", "gruneisen_parameter": 1.3, "slope_cm-1_per_GPa": 0.8, "kinetic_energy_and_motion": "Ba 91%"}, {"frequency_cm-1": 52, "symmetry": "E", "allowed_in": "Raman and infrared", "gruneisen_parameter": 2.7, "slope_cm-1_per_GPa": 1.7, "kinetic_energy_and_motion": "Ba 46%, O 38%"}, {"frequency_cm-1": 80, "symmetry": "A2", "allowed_in": "neither Raman nor infrared", "gruneisen_parameter": 3.1, "slope_cm-1_per_GPa": 3.1, "kinetic_energy_and_motion": "Ba 72%, O 26%"}, {"frequency_cm-1": 81, "symmetry": "E", "allowed_in": "Raman and infrared", "gruneisen_parameter": 2.2, "slope_cm-1_per_GPa": 2.2, "kinetic_energy_and_motion": "Ba 64%, Ge 17%"}, {"frequency_cm-1": 88, "symmetry": "B1", "allowed_in": "Raman", "gruneisen_parameter": -1.1, "slope_cm-1_per_GPa": -1.2, "kinetic_energy_and_motion": "Cu 86%"}, {"frequency_cm-1": 90, "symmetry": "A1", "allowed_in": "Raman", "gruneisen_parameter": 1.9, "slope_cm-1_per_GPa": 2.1, "kinetic_energy_and_motion": "Ba 99%"}, {"frequency_cm-1": 100, "symmetry": "B2", "allowed_in": "Raman and infrared", "gruneisen_parameter": -0.8, "slope_cm-1_per_GPa": -1.0, "kinetic_energy_and_motion": "Cu 80%"}, {"frequency_cm-1": 100, "symmetry": "E", "allowed_in": "Raman and infrared", "gruneisen_parameter": 1.1, "slope_cm-1_per_GPa": 1.4, "kinetic_energy_and_motion": "Ba 58%, O 21%"}, {"frequency_cm-1": 101, "symmetry": "A1", "allowed_in": "Raman", "gruneisen_parameter": 0.8, "slope_cm-1_per_GPa": 1.0, "kinetic_energy_and_motion": "Ba 83%"}, {"frequency_cm-1": 106, "symmetry": "A2", "allowed_in": "neither Raman nor infrared", "gruneisen_parameter": -0.7, "slope_cm-1_per_GPa": -0.9, "kinetic_energy_and_motion": "O 48%, Ge 28%, Ba 24%; turns Ge₂O₇ groups"}, {"frequency_cm-1": 117, "symmetry": "E", "allowed_in": "Raman and infrared", "gruneisen_parameter": 1.0, "slope_cm-1_per_GPa": 1.5, "kinetic_energy_and_motion": "Ge 39%, Ba 35%"}, {"frequency_cm-1": 126, "symmetry": "B1", "allowed_in": "Raman", "gruneisen_parameter": 0.7, "slope_cm-1_per_GPa": 1.1, "kinetic_energy_and_motion": "O 55%, Ge 42%; turns Ge₂O₇ groups"}, {"frequency_cm-1": 136, "symmetry": "A1", "allowed_in": "Raman", "gruneisen_parameter": 1.3, "slope_cm-1_per_GPa": 2.1, "kinetic_energy_and_motion": "Ge 57%, O 38%; shifts Ge₂O₇ groups"}, {"frequency_cm-1": 137, "symmetry": "E", "allowed_in": "Raman and infrared", "gruneisen_parameter": 1.4, "slope_cm-1_per_GPa": 2.3, "kinetic_energy_and_motion": "O 53%, Ba 26%, Ge 17%"}, {"frequency_cm-1": 138, "symmetry": "B2", "allowed_in": "Raman and infrared", "gruneisen_parameter": 2.3, "slope_cm-1_per_GPa": 3.9, "kinetic_energy_and_motion": "Ba 48%, O 26%, Ge 25%"}, {"frequency_cm-1": 147, "symmetry": "E", "allowed_in": "Raman and infrared", "gruneisen_parameter": 1.1, "slope_cm-1_per_GPa": 1.9, "kinetic_energy_and_motion": "Ge 50%, O 35%; turns Ge₂O₇ groups"}, {"frequency_cm-1": 150, "symmetry": "B2", "allowed_in": "Raman and infrared", "gruneisen_parameter": 1.4, "slope_cm-1_per_GPa": 2.7, "kinetic_energy_and_motion": "Ba 89%"}, {"frequency_cm-1": 186, "symmetry": "A2", "allowed_in": "neither Raman nor infrared", "gruneisen_parameter": 1.03, "slope_cm-1_per_GPa": 2.4, "kinetic_energy_and_motion": "O 85%; bends Ge₂O₇ groups"}, {"frequency_cm-1": 186, "symmetry": "E", "allowed_in": "Raman and infrared", "gruneisen_parameter": 1.02, "slope_cm-1_per_GPa": 2.3, "kinetic_energy_and_motion": "O 46%, Cu 34%, Ge 15%"}, {"frequency_cm-1": 198, "symmetry": "A1", "allowed_in": "Raman", "gruneisen_parameter": 1.32, "slope_cm-1_per_GPa": 3.2, "kinetic_energy_and_motion": "O 60%, Ge 31%; bends Ge₂O₇ groups"}, {"frequency_cm-1": 215, "symmetry": "E", "allowed_in": "Raman and infrared", "gruneisen_parameter": 0.87, "slope_cm-1_per_GPa": 2.3, "kinetic_energy_and_motion": "Cu 59%, O 32%"}, {"frequency_cm-1": 220, "symmetry": "A1", "allowed_in": "Raman", "gruneisen_parameter": 1.08, "slope_cm-1_per_GPa": 2.9, "kinetic_energy_and_motion": "O 87%; bends Ge₂O₇ groups"}, {"frequency_cm-1": 225, "symmetry": "B2", "allowed_in": "Raman and infrared", "gruneisen_parameter": 0.98, "slope_cm-1_per_GPa": 2.7, "kinetic_energy_and_motion": "Ge 56%, O 43%; bends Ge₂O₇ groups"}, {"frequency_cm-1": 230, "symmetry": "B1", "allowed_in": "Raman", "gruneisen_parameter": 0.7, "slope_cm-1_per_GPa": 2.0, "kinetic_energy_and_motion": "O 99%; bends Ge₂O₇ groups"}, {"frequency_cm-1": 253, "symmetry": "E", "allowed_in": "Raman and infrared", "gruneisen_parameter": 0.86, "slope_cm-1_per_GPa": 2.7, "kinetic_energy_and_motion": "O 88%; bends Ge₂O₇ groups"}, {"frequency_cm-1": 268, "symmetry": "E", "allowed_in": "Raman and infrared", "gruneisen_parameter": 0.69, "slope_cm-1_per_GPa": 2.3, "kinetic_energy_and_motion": "O 73%, Cu 23%; bends Ge₂O₇ groups"}, {"frequency_cm-1": 276, "symmetry": "B2", "allowed_in": "Raman and infrared", "gruneisen_parameter": 0.89, "slope_cm-1_per_GPa": 3.0, "kinetic_energy_and_motion": "O 90%; bends Ge₂O₇ groups"}, {"frequency_cm-1": 302, "symmetry": "A2", "allowed_in": "neither Raman nor infrared", "gruneisen_parameter": 0.31, "slope_cm-1_per_GPa": 1.2, "kinetic_energy_and_motion": "O 59%, Ge 40%; bends Ge₂O₇ groups"}, {"frequency_cm-1": 303, "symmetry": "B1", "allowed_in": "Raman", "gruneisen_parameter": 0.47, "slope_cm-1_per_GPa": 1.8, "kinetic_energy_and_motion": "O 58%, Ge 39%; bends Ge₂O₇ groups"}, {"frequency_cm-1": 307, "symmetry": "E", "allowed_in": "Raman and infrared", "gruneisen_parameter": 0.66, "slope_cm-1_per_GPa": 2.5, "kinetic_energy_and_motion": "O 79%, Ge 20%; bends Ge₂O₇ groups"}, {"frequency_cm-1": 314, "symmetry": "B1", "allowed_in": "Raman", "gruneisen_parameter": 1.59, "slope_cm-1_per_GPa": 6.1, "kinetic_energy_and_motion": "O 94%; bends Ge₂O₇ groups"}, {"frequency_cm-1": 361, "symmetry": "E", "allowed_in": "Raman and infrared", "gruneisen_parameter": 1.31, "slope_cm-1_per_GPa": 5.8, "kinetic_energy_and_motion": "O 88%; stretches Cu–O"}, {"frequency_cm-1": 362, "symmetry": "A1", "allowed_in": "Raman", "gruneisen_parameter": 0.47, "slope_cm-1_per_GPa": 2.1, "kinetic_energy_and_motion": "O 69%, Ge 30%; bends Ge₂O₇ groups"}, {"frequency_cm-1": 382, "symmetry": "B2", "allowed_in": "Raman and infrared", "gruneisen_parameter": 0.9, "slope_cm-1_per_GPa": 4.2, "kinetic_energy_and_motion": "O 90%; bends Ge₂O₇ groups"}, {"frequency_cm-1": 390, "symmetry": "E", "allowed_in": "Raman and infrared", "gruneisen_parameter": 0.63, "slope_cm-1_per_GPa": 3.0, "kinetic_energy_and_motion": "O 75%, Ge 17%; bends Ge₂O₇ groups"}, {"frequency_cm-1": 393, "symmetry": "A2", "allowed_in": "neither Raman nor infrared", "gruneisen_parameter": 1.11, "slope_cm-1_per_GPa": 5.3, "kinetic_energy_and_motion": "O 98%; bends Ge₂O₇ groups"}, {"frequency_cm-1": 425, "symmetry": "A1", "allowed_in": "Raman", "gruneisen_parameter": 0.96, "slope_cm-1_per_GPa": 5.0, "kinetic_energy_and_motion": "O 81%, Ge 19%; bends Ge₂O₇ groups"}, {"frequency_cm-1": 437, "symmetry": "B2", "allowed_in": "Raman and infrared", "gruneisen_parameter": 0.71, "slope_cm-1_per_GPa": 3.8, "kinetic_energy_and_motion": "O 77%, Ge 21%; bends Ge₂O₇ groups"}, {"frequency_cm-1": 444, "symmetry": "E", "allowed_in": "Raman and infrared", "gruneisen_parameter": 0.89, "slope_cm-1_per_GPa": 4.8, "kinetic_energy_and_motion": "O 77%; bends Ge₂O₇ groups"}, {"frequency_cm-1": 481, "symmetry": "B2", "allowed_in": "Raman and infrared", "gruneisen_parameter": 0.65, "slope_cm-1_per_GPa": 3.8, "kinetic_energy_and_motion": "O 73%, Ge 27%; stretches Ge–O symmetrically"}, {"frequency_cm-1": 487, "symmetry": "A1", "allowed_in": "Raman", "gruneisen_parameter": 0.64, "slope_cm-1_per_GPa": 3.8, "kinetic_energy_and_motion": "O 77%, Ge 23%; stretches Ge–O symmetrically"}, {"frequency_cm-1": 695, "symmetry": "E", "allowed_in": "Raman and infrared", "gruneisen_parameter": 0.72, "slope_cm-1_per_GPa": 6.2, "kinetic_energy_and_motion": "O 90%; stretches Ge–O"}, {"frequency_cm-1": 698, "symmetry": "E", "allowed_in": "Raman and infrared", "gruneisen_parameter": 0.62, "slope_cm-1_per_GPa": 5.3, "kinetic_energy_and_motion": "O 81%, Ge 18%; stretches Ge–O antisymmetrically"}, {"frequency_cm-1": 732, "symmetry": "B1", "allowed_in": "Raman", "gruneisen_parameter": 0.65, "slope_cm-1_per_GPa": 5.9, "kinetic_energy_and_motion": "O 85%; stretches Ge–O antisymmetrically"}, {"frequency_cm-1": 760, "symmetry": "E", "allowed_in": "Raman and infrared", "gruneisen_parameter": 0.64, "slope_cm-1_per_GPa": 6.0, "kinetic_energy_and_motion": "O 82%, Ge 18%; stretches Ge–O antisymmetrically"}, {"frequency_cm-1": 763, "symmetry": "B2", "allowed_in": "Raman and infrared", "gruneisen_parameter": 0.6, "slope_cm-1_per_GPa": 5.7, "kinetic_energy_and_motion": "O 85%; stretches Ge–O"}, {"frequency_cm-1": 771, "symmetry": "A1", "allowed_in": "Raman", "gruneisen_parameter": 0.56, "slope_cm-1_per_GPa": 5.3, "kinetic_energy_and_motion": "O 91%; stretches Ge–O"}, {"frequency_cm-1": 777, "symmetry": "B2", "allowed_in": "Raman and infrared", "gruneisen_parameter": 0.58, "slope_cm-1_per_GPa": 5.5, "kinetic_energy_and_motion": "O 90%; stretches Ge–O"}, {"frequency_cm-1": 794, "symmetry": "A2", "allowed_in": "neither Raman nor infrared", "gruneisen_parameter": 0.6, "slope_cm-1_per_GPa": 5.8, "kinetic_energy_and_motion": "O 85%, Ge 15%; stretches Ge–O antisymmetrically"}, {"frequency_cm-1": 795, "symmetry": "A1", "allowed_in": "Raman", "gruneisen_parameter": 0.61, "slope_cm-1_per_GPa": 6.0, "kinetic_energy_and_motion": "O 87%; stretches Ge–O"}, {"frequency_cm-1": 822, "symmetry": "E", "allowed_in": "Raman and infrared", "gruneisen_parameter": 0.85, "slope_cm-1_per_GPa": 8.6, "kinetic_energy_and_motion": "O 96%; stretches Ge–O antisymmetrically"}], "bulk_modulus_GPa": 82, "percent_change_of_axes_for_1_percent_of_volume": {"a": 0.26, "c": 0.49}}, "structure": {"cell": {"a": 8.513, "c": 5.418}, "sites": [["Ba", "4e", 0.1664, 0.6664, 0.4922], ["Cu", "2a", 0, 0, 0], ["Ge", "4e", 0.3615, 0.8615, 0.0226], ["O", "2c", 0, 0.5, 0.8497], ["O", "4e", 0.3667, 0.8667, 0.7045], ["O", "8f", 0.0816, 0.1856, 0.8355]], "relaxed_in": "r²SCAN", "starting_structure": "a calculated one from the Materials Project"}, "ground_state": {"method": "r²SCAN", "program": "dft", "energy_above_hull_meV_per_atom": 29, "magnetic_order": "antiferromagnetic"}, "notes_on_the_results": {"notes": ["A separate calculation of its harmonic spectrum, by frozen waves, found no imaginary mode at its own wavevectors.", "The remaining notes are on the crystal's structure and ground state.", "In rougher runs, whose k-points may differ, another magnetic order lies only 2.7 meV per Cu above the one that is given, and has a gap in r²SCAN that is about 0.3 eV narrower.", "Without a U, the gap in r²SCAN of a compound with moments on an open d shell can be several times too narrow."]}, "run_times": {"this_property": ["r²SCAN relaxation in a fixed cell, 5 runs (24 atoms, 90 k-points, spin-polarised): from 46 s to 92 s (both of those: 3 steps) on 16 vCPUs, summing to 5.5 min.", "r²SCAN finite-difference Γ-point phonons with their ground state, 4 runs (24 atoms, spin-polarised): from 6.4 min (54 k-points) to 44 min (250 k-points) on 16 vCPUs (AMD EPYC), summing to 1.8 h.", "Together these used 30 vCPU-hours."]}}